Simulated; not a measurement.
{"formula": "Y6Rh2N", "space_group": "P2_1/c", "property": "orbital make-up of the electronic states", "method": {"name": "r²SCAN, with Löwdin's projections of the states", "program": "our DFT code", "known_error": "In our tests on 61 crystals, our DFT code and VASP agreed within 0.05 eV on a centre and 1 point on a share nine times in ten, but another choice of orbitals often changes a share by 10 to 60% of itself, and typically moves a centre by 0.1 eV, or by 0.3 for an early metal's d and 0.7 for a metal's p."}, "notes": ["Our DFT code projects the states on free atoms' orbitals, made orthogonal by Löwdin's method, and our own script averages over energy, so counts and shares are approximate.", "A shell's centre is the mean energy of the middle 80% of its filled states, over all its element's atoms, and its marks are the means around their 10% and 90% points. Its count includes its share of the bonds, so a formally empty shell has one too.", "What a shell has below the lowest energy that is counted, as in the 2s bands of N, O and F, is left out, so its count can be short.", "Energies are from the Fermi level, and states are counted down to −12 eV. A shell may have gaps between its marks, so its centre is a mean and needn't be a level. Weight in a distant band can pull a mark far out, and the centre too.", "Densities of states are of both spins, and are converged to about 5%, except beside narrow peaks and in dips. Those at the Fermi level are averaged over about 0.1 eV, so beside a steep edge they take in its tail.", "The rest of the states lies in shells that aren't named, such as most elements' outer s, or in no orbital, as between the atoms. Most metals' empty p shells aren't projected on, so their neighbours' counts and shares take in part of that weight.", "The d shell of Y is wide enough to take in part of the neighbours' states, so its weight in the filled states and at the Fermi level can be too high."], "values": {"filled_shells": {"Y 4d": {"electrons_per_atom": 1.9, "centre_eV": -1.91, "lower_mark_eV": -3.8, "upper_mark_eV": -0.3}, "Rh 4d": {"electrons_per_atom": 8.4, "centre_eV": -2.59, "lower_mark_eV": -3.1, "upper_mark_eV": -2.0}, "N 2p": {"electrons_per_atom": 4.2, "centre_eV": -3.73, "lower_mark_eV": -4.3, "upper_mark_eV": -2.1}}, "states_at_the_fermi_level_per_eV_per_atom": 0.79, "mean_states_per_eV_per_atom_in_ranges_from_the_fermi_level": {"−1.5 to 0 eV": 0.59, "−0.3 to 0 eV": 0.61, "0 to 0.3 eV": 0.93, "0 to 1.5 eV": 0.84}, "shares_at_the_fermi_level_percent": {"Y 4d": 74, "Rh 4d": 9, "N 2p": 1, "the rest": 17}, "states_at_the_fermi_level_per_eV_per_atom_of_its_element": {"Y 4d": 0.87, "Rh 4d": 0.31, "N 2p": 0.069}}, "structure": {"cell": {"a": 6.494, "b": 6.993, "c": 11.329, "beta": 124.14}, "sites": [["Y", "4e", 0.1305, 0.042, 0.2428], ["Y", "4e", 0.2359, 0.6946, 0.0606], ["Y", "4e", 0.3638, 0.1752, 0.0569], ["Rh", "4e", 0.2852, 0.0891, 0.7542], ["N", "2a", 0, 0, 0]], "relaxed_in": "r²SCAN", "starting_structure": "a calculated one from the Alexandria database"}, "ground_state": {"method": "r²SCAN", "program": "our DFT code", "energy_above_hull_meV_per_atom": 34, "magnetic_order": "none"}, "notes_on_the_results": {"notes": ["Within 1.5 eV of the Fermi level the density of states, per eV and atom and averaged over about 0.1 eV, is highest (1.24) at the upper end of that range. Within 1.5 eV of the Fermi level it is lowest (0.31) at the lower end of that range."]}, "run_times": {"this_property": ["Our DFT code, r²SCAN single point with density of states (18 atoms, 120 k-points, 700-point k-mesh for the density of states): 2.0 min on 16 vCPUs (Intel Xeon)."]}}